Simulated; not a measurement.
{"formula": "C13H13N3OS", "space_group": "P2_1", "property": "spin–orbit splittings at the band edges", "method": {"name": "r²SCAN with spin–orbit coupling", "program": "dft", "known_error": "In our tests on 11 semiconductors with no atom heavier than tellurium, r²SCAN's split-off energies were typically 5% under the measured ones (in Carrier and Wei, arXiv:cond-mat/0403409), while its gaps are usually too narrow, and its spin splittings have had only one test against measurement (Sakano et al., arXiv:1205.3005)."}, "notes": ["The bands, and so the gap, were made self-consistent with spin–orbit coupling, with no atom moved.", "Coordinates of k are in the reciprocal axes of the conventional cell.", "The remaining notes are on the crystal's structure and ground state.", "In a crystal of molecules, the gap in r²SCAN+rVV10 was typically 35 to 45% narrower than by G₀W₀ in our tests."], "structure": {"cell": {"a": 7.862, "b": 6.473, "c": 11.739, "beta": 102.89}, "sites": [["C", "2a", 0.0656, 0.0251, 0.1016], ["C", "2a", 0.1486, 0.676, 0.6179], ["C", "2a", 0.1588, 0.6866, 0.5023], ["C", "2a", 0.2043, 0.7102, 0.2581], ["C", "2a", 0.2073, 0.5, 0.6856], ["C", "2a", 0.2301, 0.5224, 0.4486], ["C", "2a", 0.2575, 0.5323, 0.3316], ["C", "2a", 0.271, 0.3342, 0.6349], ["C", "2a", 0.2775, 0.8942, 0.9906], ["C", "2a", 0.284, 0.3416, 0.5171], ["C", "2a", 0.3366, 0.3631, 0.2889], ["C", "2a", 0.3559, 0.1732, 0.4672], ["C", "2a", 0.3813, 0.1831, 0.356], ["H", "2a", 0.097, 1.0942, 0.1884], ["H", "2a", 0.0562, 0.4378, 0.9103], ["H", "2a", 0.054, 0.1459, 0.0364], ["H", "2a", 0.0976, 0.8064, 0.6578], ["H", "2a", 0.1141, 0.8262, 0.4541], ["H", "2a", 0.1147, 0.8206, 0.2828], ["H", "2a", 0.2046, 0.4964, 0.7774], ["H", "2a", 0.315, 0.1959, 0.6853], ["H", "2a", 0.3349, 0.5026, 0.1477], ["H", "2a", 0.3939, 0.0361, 0.52], ["H", "2a", 0.4409, 0.0573, 0.3181], ["H", "2a", 0.4837, 0.7036, 0.0643], ["H", "2a", 0.4675, 0.7764, 0.921], ["O", "2a", 0.3694, 0.3622, 0.1814], ["N", "2a", 0.2054, 0.8881, 0.0867], ["N", "2a", 0.2612, 0.7314, 0.1632], ["N", "2a", 0.4099, 0.7637, 0.9897], ["S", "2a", 0.2022, 0.0511, 0.876]], "relaxed_in": "r²SCAN+rVV10", "starting_structure": "a measured one from the Crystallography Open Database"}, "values": {"r²SCAN_gap_without_the_coupling_eV": 2.34, "r²SCAN_gap_with_the_coupling_eV": 2.33, "valence_top_at": "near k = (0.08, 0, −0.21)", "conduction_bottom_at": "near k = (0.5, 0.33, 0)", "valence_spin_splitting_meV": 11, "conduction_spin_splitting_meV": 0}, "ground_state": {"method": "r²SCAN+rVV10", "program": "dft", "energy_above_hull_meV_per_atom": 211, "magnetic_order": "none"}, "notes_on_the_results": {"notes": ["Without the coupling, neither edge is a threefold level that lies clear of the other bands, so no split-off energy is given.", "Spins at the valence edge: the band's two branches lie 11 meV apart. The edge lies 0.119 Å⁻¹ from Γ, where time reversal makes them meet, and 10 meV higher than the band there. The mean of the two branches is higher at the edge too, and without the coupling the edge already lies 0.12 Å⁻¹ from Γ. So it has been moved by something besides the splitting, and no linear coefficient describes it. Close to Γ the band's branches part by 2αk, with α of 0.08 eV Å roughly along [0 0 1] and next to nothing across it, which doesn't count as the edge's.", "Spins at the conduction edge: the band's two branches lie within 1 meV of each other. The edge lies 0.162 Å⁻¹ from the zone-boundary point k = (0.5, 0.5, 0), where time reversal makes them meet, and 28 meV lower than the band there. That is more than the splitting, so the edge has been moved by something else, and no linear coefficient describes it.", "The remaining notes are on the crystal's structure and ground state.", "Its volume ends 6% smaller than in the measured structure from which it began. The calculation leaves out thermal and zero-point expansion."]}, "run_times": {"this_property": ["r²SCAN single point, 2 runs (62 atoms): 13 s (18 k-points) and 21 s (72 k-points) on 16 vCPUs (Intel Xeon).", "r²SCAN single point with band energies, 3 runs (62 atoms, 18 k-points): from 28 s (bands at 22 k-points) to 35 s (bands at 56 k-points) on 16 vCPUs (Intel Xeon), summing to 91 s.", "r²SCAN+SOC single point with band energies (62 atoms, 18 k-points, with a search for the band edges over many further k-points): 2.8 min on 16 vCPUs (Intel Xeon).", "Together these used 78 vCPU-minutes."]}}